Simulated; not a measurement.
{"formula": "Mn2Rh3Ge", "space_group": "Cmmm", "property": "magnetocrystalline anisotropy and orbital moments", "method": {"name": "r²SCAN with spin–orbit coupling, in the projected form, by second variation, summed by tetrahedra", "program": "dft", "known_error": "On 20 ferromagnetic metals in our tests, given their measured structures and orders, it had the measured easy direction for 16 and the anisotropy constant within a factor of two for 10, but another order can reverse its sign. r²SCAN has no unique form for spins that can tilt. On 60 random magnets with small cells, in the DFT code but with smearing, older PAW data and coarser k-meshes, the spin–orbit part in its multicollinear form, which we trust less, differed from the projected form's by a median of 21%, and had the other sign for 6. In the projected form, second variation came within 10% of self-consistent runs for 56 of the 58 of those that had both."}, "notes": ["The anisotropy field is 2K/M, the magnetic hardness is √(K/μ₀M²), and the bound on the energy product is for a coercivity as large as that field.", "The anisotropy is for 0 K, and includes the dipolar energy. We haven't tested the orbital moments against measurements.", "An element's sites are numbered as they come in the structure.", "The remaining notes are on the crystal's structure and ground state.", "r²SCAN can give a metal moments that are too large, or that the real one lacks, and can choose the wrong order.", "r²SCAN's large moments on Mn made several metals' volumes over 5% too large in our tests."], "structure": {"cell": {"a": 4.278, "b": 12.866, "c": 6.068}, "sites": [["Mn", "2a", 0, 0, 0], ["Mn", "2d", 0, 0, 0.5], ["Mn", "4i", 0, 0.3334, 0], ["Rh", "4l", 0, 0.5, 0.2535], ["Rh", "8n", 0, 0.1707, 0.2625], ["Ge", "4j", 0, 0.3411, 0.5]], "relaxed_in": "r²SCAN", "starting_structure": "a calculated one from the Alexandria database"}, "values": {"anisotropy_constant_MJ_per_m3": 0.33, "anisotropy_energy_meV_per_magnetic_atom": 0.086, "easy_axis": "c", "hard_axis": "b", "direction_is_clear_of_the_k_point_error": true, "anisotropy_field_T": 0.63, "magnetic_hardness_parameter": 0.49, "bound_on_the_energy_product_kJ_per_m3": 341, "spin_magnetisation_T": 1.31, "orbital_moments_μB": {"spins along c": {"Mn1": 0.018, "Mn2": 0.02, "Mn3": 0.017, "Rh1": 0.011, "Rh2": 0.009}, "spins along a": {"Mn1": 0.015, "Mn2": 0.018, "Mn3": 0.018, "Rh1": 0.012, "Rh2": 0.012}}}, "ground_state": {"method": "r²SCAN", "program": "dft", "energy_above_hull_meV_per_atom": 21, "magnetic_order": "ferromagnetic"}, "notes_on_the_results": {"notes": ["Spin–orbit coupling is added to the collinear state by second variation. In r²SCAN the spin moments within atomic spheres are Mn1 4.02, Mn2 3.91, Mn3 3.95, Rh1 0.52, Rh2 0.46 μB. The magnetic atoms are taken to be those of Mn1, Mn2 and Mn3.", "The easiest direction is c. Spins along a cost 0.086 meV per magnetic atom more, and along b, the hardest, 0.111. The barrier between the first two is K = 0.330 MJ/m³, to within about 0.049 from the k-points and how they are summed.", "In meV per magnetic atom, the energy along a less that along c is made of +0.113 from spin–orbit coupling in second variation with smearing, +0.005 from removing the smearing and −0.032 from the dipolar fields between the atoms (without a sample's shape). Half the change in each element's spin–orbit energy is Mn +0.032, Rh +0.079, Ge +0.005. That splits what two elements cause together equally between them, and would add up to the first part if second order were exact.", "Orbital moments are means over a site's atoms, projected on orthogonalised (Löwdin) atomic orbitals, in second variation, and positive where parallel to the atom's spin.", "The dipolar part is summed over the spin density of the run without spin–orbit coupling. It leaves out each atom's field on itself, taking an atom to be all the points that lie nearest to it.", "In its projected form, r²SCAN sees the spin density only along the direction that is being tested, so a tilt of the spins away from that direction has no exchange field.", "The finest k-mesh has 2,400 points. The directions' energies are summed on it by tetrahedra, which have no smearing but converge more slowly with the k-mesh. The density, the spin and orbital moments and the elements' shares have a Gaussian smearing of 0.1 eV. The PAW data and the cutoff, of 528 eV, are the defaults of the DFT code.", "The remaining notes are on the crystal's structure and ground state.", "The crystal lies 21 meV per atom above another structure of this formula, one built by analogy with a form of Mg₂Rh₃Ge, in space group P-3m1."]}, "run_times": {"this_property": ["r²SCAN single point (12 atoms, 300 k-points, spin-polarised): 20 s on 8 vCPUs (Intel Xeon).", "NumPy and SciPy, dipolar sum over the spin density: 4 s on 8 vCPUs (Intel Xeon).", "r²SCAN single point with force-theorem magnetic anisotropy, continued from the converged state (12 atoms, 300 k-points, 2,400-point k-mesh for the non-self-consistent bands, spin-polarised): 3.5 min on 8 vCPUs (Intel Xeon).", "Together these used 31 vCPU-minutes."]}}